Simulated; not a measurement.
{"formula": "RbAuBr2", "space_group": "R-3m", "property": "Bader charges", "method": {"name": "r²SCAN+rVV10, with Bader's analysis of the density", "program": "our DFT code", "known_error": "In our tests on over 100 crystals, our DFT code's and VASP's mean charges of an element differed by 0.01 e in the median, and by about 0.3 e at most, in perchlorates, where our DFT code's match a calculation with all the electrons."}, "notes": ["A Bader charge is not an oxidation state: in a salt it's usually smaller, and in an alloy it also counts how the atoms share the space.", "Our own script averages the atoms' charges, and gives any maximum of the density on a bond between two like atoms of a non-metal or metalloid to those atoms.", "The values leave out spin–orbit coupling.", "The remaining notes are on the crystal's structure and ground state.", "In our tests on compounds of Rh, Ir, Pd, Pt or Au with oxygen or a halogen, the gap in r²SCAN+rVV10 was typically 30 to 50% narrower than HSE06's, which may itself be too wide.", "With spin–orbit coupling a gap in r²SCAN+rVV10 is usually too narrow, so it needn't be nearer the real one than the gap without."], "values": {"mean_charges_e": {"Rb": 0.86, "Au": 0.16, "Br": -0.51}, "mean_basin_volumes_Å3": {"Rb": 29.2, "Au": 37.0, "Br": 40.7}}, "structure": {"cell": {"a": 5.422, "c": 22.534}, "sites": [["Rb", "3a", 0, 0, 0], ["Au", "3b", 0, 0, 0.5], ["Br", "6c", 0, 0, 0.3938]], "relaxed_in": "r²SCAN+rVV10", "starting_structure": "a calculated one from the Alexandria database"}, "ground_state": {"method": "r²SCAN+rVV10", "program": "our DFT code", "energy_above_hull_meV_per_atom": 164, "magnetic_order": "none"}, "notes_on_the_results": {"notes": ["The basins leave out 23% of the cell, where the density is under 0.001 electrons per bohr³."]}, "run_times": {"this_property": ["Our DFT code, r²SCAN+rVV10 single point with Bader charges (4 atoms, 196 k-points): 14 s on 4 vCPUs (Intel Xeon)."]}}